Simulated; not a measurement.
{"material": "amorphous Zr₇₉Hf₂₁ oxide", "family": "amorphous high-κ oxides", "design": {"base": "Zr", "second": "Hf", "second_percent": 21, "third": null, "third_percent": 0, "fourth": null, "fourth_percent": 0, "nitrogen": 0}, "nominal_atomic_percent": {"Hf": 7.0, "O": 66.67, "Zr": 26.33}, "method": "One cell of this glass, which learned potentials quenched from the melt and DFT then relaxed. One cell's values scatter about the glass's. Springs kept the hot anions from pairing. So fast a quench leaves more disorder than a real glass has, and the composition may really crystallise or unmix. VASP then calculated the cells in r²SCAN+rVV10 at one k-point, without spin. A cell counts as relaxed if no force is over 0.15 eV/Å. A learned potential proposes how the ions follow a strain or a field, and directions in which it slides are pinned. That can leave one cell's modulus a fifth too high. The moduli are Voigt's averages, an upper bound. Neighbours are counted within 1.32 times the cation's usual distance to its three nearest anions, and their means are over the cations. The mean bond length averages each kind of bond's median. The formation energy is from the elements' crystals and molecules, whose runs had their own cutoff and k-meshes, with no correction. The electrons' responses are plain r²SCAN's. The spectrum is of independent electrons on a finer mesh, with the empty bands raised by HSE06's shift. Tauc's line is fitted where α is 30,000 to 200,000 per cm, and no gap is given where it ends well below the cells' lowest transitions. The index is at 633 nm, from ε∞ in a finite field, with that spectrum's dispersion.", "check_against_measurements": {"summary": "Against measurements on dense films and bulk glasses of oxides and oxynitrides, this method's mean error, and its root-mean-square error in a change, were: density 1% low and 5% (45 cases); Young's modulus 18% low and 21% (29 cases); index 1% high and 3% (34 cases); dielectric constant κ 3% low and 37% (76 cases); Tauc gap 13% low and 23% (31 cases, and 1 with no value). Over amorphous materials of all sorts, they were 1% high and 2% for 50 bond lengths, and 1% high and 13% for 53 coordination numbers. No formation energy or thermal conductivity was compared.", "properties": {"density": {"bar": "met", "least_change_taken_as_resolved": "12%"}, "Young's modulus": {"bar": "missed, with an error in a change of 21% (23% among films), against a bar of 11% and 64% for predicting no change", "least_change_taken_as_resolved": "26%"}, "refractive index": {"bar": "missed, with an error in a change of 4.1% among films, against a bar of 3.5% and 19% for predicting no change", "least_change_taken_as_resolved": "7%"}, "dielectric constant κ": {"bar": "missed, with an error in a change of 37% (45% among films), against a bar of 15% and 90% for predicting no change", "least_change_taken_as_resolved": "57%"}, "Tauc gap": {"bar": "missed, with an error in a change of 23%, against a bar of 9% and 39% for predicting no change", "least_change_taken_as_resolved": "26%"}, "mean bond length": {"bar": "missed, with an error in a change of 2.7% among films, against a bar of 2% and 22% for predicting no change", "least_change_taken_as_resolved": "4%"}, "mean coordination number": {"bar": "missed, with an error in a change of 13% (15% among films), against a bar of 10% and 69% for predicting no change", "least_change_taken_as_resolved": "17%"}}}, "known_limit": "In the comparison with measurements, five of nine films with much La or Zr had a calculated κ of 1.6 to 1.8 times the measured one, though two of LaLuO₃ had a third too little. So a rise in κ that comes from adding either may not be real.", "atoms_in_the_cell": {"Hf": 7, "O": 66, "Zr": 26}, "density_g_per_cm3": 6.455, "youngs_modulus_gpa": 144.964, "mean_coordination": 6.636, "mean_bond_length_angstrom": 2.121, "formation_energy_ev_per_atom": -3.68, "bulk_modulus_gpa": 145.986, "shear_modulus_gpa": 54.314, "failures": [], "structure_from_the_learned_potential": {"cubic_cell_side_angstrom": 10.644, "positions_angstrom": {"Hf": [[3.486, 9.901, 9.957], [0.219, 5.649, 4.001], [7.78, 9.853, 5.225], [10.091, 9.287, 9.485], [0.198, 3.689, 7.072], [1.249, 4.8, 1.342], [7.946, 3.838, 6.13]], "O": [[4.299, 1.661, 4.715], [6.034, 2.94, 5.902], [3.684, 2.47, 7.308], [6.608, 8.291, 1.243], [0.115, 1.286, 2.168], [9.153, 8.311, 5.64], [7.252, 5.764, 5.595], [5.296, 6.245, 10.623], [2.92, 7.556, 7.629], [6.052, 1.328, 8.583], [7.213, 0.446, 6.667], [9.622, 10.64, 4.508], [8.584, 2.615, 2.308], [2.275, 1.264, 3.494], [5.405, 10.358, 0.098], [7.042, 8.507, 3.777], [9.142, 2.577, 7.321], [1.803, 6.194, 2.704], [4.357, 9.424, 2.913], [8.098, 2.354, 4.72], [1.409, 4.66, 5.618], [7.717, 6.335, 2.622], [0.605, 4.575, 8.899], [1.74, 9.113, 3.38], [8.21, 10.154, 1.804], [4.398, 7.222, 5.392], [3.72, 10.441, 7.935], [9.883, 0.7, 9.865], [4.75, 9.985, 5.682], [10.089, 10.408, 7.533], [10.565, 9.137, 0.908], [6.76, 8.381, 6.631], [6.247, 3.896, 0.703], [1.827, 9.972, 5.787], [8.009, 9.713, 9.144], [5.605, 1.524, 1.936], [2.979, 5.032, 0.121], [8.444, 4.866, 10.47], [6.701, 0.344, 3.918], [1.029, 7.092, 5.346], [0.647, 6.463, 0.25], [6.88, 4.04, 7.879], [4.694, 6.428, 2.762], [9.981, 5.093, 2.127], [4.764, 3.653, 9.356], [2.905, 4.96, 7.919], [10.208, 7.626, 3.236], [0.836, 2.177, 5.554], [8.816, 7.697, 10.641], [3.418, 1.568, 10.319], [7.499, 6.758, 8.816], [3.893, 4.58, 5.332], [1.242, 2.239, 8.162], [3.308, 3.487, 2.374], [2.401, 10.262, 1.056], [0.959, 3.666, 3.27], [9.651, 4.232, 4.938], [10.009, 7.622, 8.264], [5.15, 6.047, 7.971], [6.256, 4.274, 3.19], [9.317, 5.222, 7.32], [4.892, 8.415, 9.086], [2.943, 8.001, 0.05], [1.466, 9.803, 9.141], [7.673, 1.83, 10.354], [1.296, 3.005, 0.338]], "Zr": [[1.541, 8.202, 1.562], [8.21, 1.038, 8.434], [3.276, 10.321, 4.246], [2.717, 6.223, 6.11], [6.034, 10.058, 2.176], [8.032, 4.488, 1.837], [10.031, 2.136, 4.02], [3.637, 6.524, 9.36], [2.582, 3.126, 4.503], [9.118, 1.062, 1.013], [2.58, 3.322, 9.292], [8.673, 8.114, 1.945], [9.882, 5.984, 9.48], [6.161, 2.29, 3.847], [5.586, 1.931, 10.491], [0.283, 8.986, 4.798], [8.318, 7.041, 6.942], [4.734, 8.457, 6.992], [5.078, 1.056, 6.807], [6.168, 6.681, 4.028], [2.082, 1.53, 1.52], [6.554, 5.03, 9.551], [4.854, 4.152, 7.155], [4.632, 4.896, 1.633], [6.754, 8.377, 9.958], [1.329, 0.322, 7.505]]}}, "structure_relaxed_by_dft": {"cubic_cell_side_angstrom": 10.636, "positions_angstrom": {"Hf": [[3.481, 9.896, 9.948], [0.222, 5.644, 4.015], [7.758, 9.835, 5.217], [10.098, 9.288, 9.468], [0.195, 3.699, 7.064], [1.246, 4.777, 1.363], [7.938, 3.838, 6.126]], "O": [[4.299, 1.649, 4.703], [6.031, 2.934, 5.893], [3.679, 2.475, 7.285], [6.611, 8.28, 1.235], [0.115, 1.291, 2.171], [9.134, 8.291, 5.615], [7.239, 5.757, 5.599], [5.282, 6.233, 10.614], [2.907, 7.561, 7.623], [6.039, 1.323, 8.578], [7.218, 0.466, 6.646], [9.602, 10.633, 4.507], [8.563, 2.604, 2.307], [2.27, 1.256, 3.49], [5.402, 10.349, 0.094], [7.029, 8.497, 3.771], [9.137, 2.574, 7.314], [1.802, 6.172, 2.725], [4.358, 9.412, 2.895], [8.09, 2.373, 4.701], [1.425, 4.65, 5.619], [7.716, 6.339, 2.619], [0.61, 4.574, 8.894], [1.742, 9.098, 3.39], [8.211, 10.148, 1.8], [4.395, 7.231, 5.387], [3.714, 10.434, 7.924], [9.874, 0.703, 9.841], [4.769, 9.974, 5.672], [10.108, 10.384, 7.509], [10.563, 9.136, 0.907], [6.767, 8.398, 6.648], [6.24, 3.887, 0.706], [1.84, 9.963, 5.78], [8.01, 9.709, 9.121], [5.586, 1.527, 1.933], [2.959, 5.029, 0.123], [8.437, 4.862, 10.47], [6.697, 0.345, 3.912], [1.014, 7.084, 5.362], [0.626, 6.446, 0.273], [6.876, 4.031, 7.873], [4.674, 6.426, 2.752], [9.969, 5.083, 2.15], [4.76, 3.663, 9.352], [2.904, 4.961, 7.909], [10.212, 7.618, 3.233], [0.851, 2.159, 5.562], [8.814, 7.708, 10.618], [3.412, 1.567, 10.307], [7.499, 6.739, 8.813], [3.911, 4.584, 5.317], [1.243, 2.253, 8.153], [3.29, 3.489, 2.368], [2.4, 10.241, 1.061], [0.951, 3.657, 3.282], [9.671, 4.22, 4.976], [10.001, 7.619, 8.257], [5.146, 6.058, 7.952], [6.248, 4.293, 3.188], [9.308, 5.218, 7.32], [4.877, 8.408, 9.09], [2.919, 7.992, 0.035], [1.469, 9.819, 9.145], [7.664, 1.832, 10.346], [1.281, 2.997, 0.346]], "Zr": [[1.539, 8.192, 1.573], [8.191, 1.047, 8.422], [3.283, 10.305, 4.24], [2.72, 6.224, 6.105], [6.034, 10.043, 2.164], [8.028, 4.486, 1.842], [10.027, 2.118, 4.023], [3.619, 6.525, 9.354], [2.585, 3.111, 4.513], [9.118, 1.068, 1.004], [2.567, 3.33, 9.284], [8.68, 8.114, 1.942], [9.87, 5.981, 9.48], [6.159, 2.287, 3.828], [5.578, 1.93, 10.486], [0.282, 8.978, 4.81], [8.316, 7.039, 6.942], [4.734, 8.448, 6.995], [5.088, 1.058, 6.793], [6.156, 6.656, 4.016], [2.088, 1.52, 1.516], [6.544, 5.019, 9.544], [4.852, 4.154, 7.142], [4.617, 4.893, 1.621], [6.757, 8.37, 9.939], [1.351, 0.337, 7.489]]}}, "run_times": ["melt and quench on the learned potential PET-MAD-S 1.6 (with VASP's single points, to correct its pressure), 5 runs (99 atoms): 4,862 to 7,885 s each on 4 vCPUs (AMD EPYC).", "r²SCAN+rVV10 relaxation in VASP, 6 runs (99 to 102 atoms): 267 to 572 s each on 16 vCPUs (AMD EPYC, Intel Xeon).", "r²SCAN response to a field in VASP, 4 runs (99 to 102 atoms): 947 to 2,253 s each on 16 vCPUs (AMD EPYC, Intel Xeon).", "r²SCAN+rVV10 force constants in VASP, 4 runs (99 to 102 atoms): 479 to 822 s each on 16 vCPUs (AMD EPYC, Intel Xeon).", "r²SCAN+rVV10 elastic constants in VASP, 6 runs (99 to 102 atoms): 715 to 1,110 s each on 16 vCPUs (AMD EPYC, Intel Xeon).", "HSE06 levels in VASP, 4 runs (99 to 102 atoms): 163 to 343 s each on 16 vCPUs (AMD EPYC, Intel Xeon).", "r²SCAN optical spectrum in VASP, 4 runs (99 to 102 atoms): 631 to 889 s each on 16 vCPUs (AMD EPYC, Intel Xeon).", "melt and quench on the learned potential PET-MAD-S 1.6 (102 atoms): 3,839 s on 4 vCPUs (Intel Xeon)."]}